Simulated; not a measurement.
{"formula": "Ba(O2)2", "space_group": "P2_1/c", "property": "surface energy and band edges", "of": {"face": "(0 1 0)", "termination": "O, with O at 0.61 Å and Ba at 2.40 Å beneath it as cut"}, "method": {"name": "r²SCAN on a slab, with HSE06 for the band edges that are marked so", "program": "dft", "known_error": "Magnets with a gap are untested, and on ten faces of other crystals ionisation energies were on average 0.8 eV too low in r²SCAN and 0.4 eV off in HSE06, and up to 1.7 and 1.1 too low."}, "notes": ["The slab was started in the crystal's magnetic order, and no other was tried at the face.", "The band edges are the crystal's own, and leave out the face's states in the gap.", "The moments are sizes, for each element's outermost atoms, however deep those lie. Each is within a sphere whose radius is about 0.4 of its atom's shortest bond, so a change in that bond at the face changes the value by that alone.", "The cut isn't flat, but goes round some atoms.", "The cut breaks 12.1 Ba–O (2.80 to 2.90 Å) bonds per nm², for the two new faces together.", "The slab's atoms weren't shaken in DFT, so any distortion that orders the orbitals at the face may have been missed. In our tests with a U on six faces whose ions have a choice of orbitals, shaking lowered two surface energies, by 12 and 23%.", "The slab is bare and stoichiometric. A learned potential (PET-OMat) chose its cut and starting positions, from which r²SCAN relaxed it, with its middle held. A reconstruction may have been missed.", "The remaining notes are on the crystal's structure and ground state.", "Where the moments lie on non-metals, the gap in r²SCAN can be far narrower than a hybrid functional's.", "r²SCAN can choose the wrong magnetic order, or give one to a crystal that really has none."], "caution": "The crystal's structure or ground state is in some doubt; see the notes after the results.", "structure": {"cell": {"a": 4.229, "b": 10.236, "c": 8.099, "beta": 104.63}, "sites": [["Ba", "4e", 0.1848, 0.1618, 0.3193], ["O", "4e", 0.1315, 0.0728, 0.7303], ["O", "4e", 0.2267, 0.7081, 0.5076], ["O", "4e", 0.2945, 0.0129, 0.6326], ["O", "4e", 0.4209, 0.7122, 0.4024]], "relaxed_in": "r²SCAN", "starting_structure": "a calculated one from the Alexandria database", "slab": {"atoms": 60, "thickness_A": 30.7, "surface_cell": {"a": 4.23, "b": 8.1, "gamma": 104.6}}}, "values": {"surface_energy_J_per_m2": 0.26, "ionisation_energy_eV": 5.49, "electron_affinity_eV": 4.84, "ionisation_energy_hse06_eV": 6.33, "electron_affinity_hse06_eV": 4.03, "gap_at_face_eV": 0.49, "filled_surface_states_above_valence_top_eV": 0.16, "tensile_surface_stress_averaged_over_directions_N_per_m": 0.4, "outer_atoms_move_out_from_slab_middle_A": {"O": 0.03}, "moment_within_spheres_of_topmost_atoms_μB": {"O": 0.49}, "their_moment_within_spheres_in_the_crystal_μB": {"O": 0.34}}, "ground_state": {"method": "r²SCAN", "program": "dft", "energy_above_hull_meV_per_atom": 57, "magnetic_order": "ferromagnetic", "kind_of_order_is_decided_in_this_method": false}, "notes_on_the_results": {"notes": ["The remaining notes are on the crystal's structure and ground state.", "Started from a learned potential's guess instead, DFT relaxes the crystal into another form, with space group P2_1/c and 16.13 Å³ per atom, which is 14 meV per atom lower, and which the energy above the hull doesn't count."]}, "run_times": {"this_property": ["The learned potential PET-OMat, first guess at the structure, which DFT may not use (20 atoms): 12 s on 4 vCPUs (AMD EPYC).", "The learned potential PET-OMat, screening and relaxations of candidate slabs, 4 runs: from 2.3 min (at most 96 atoms, 1 face) to 10 min (at most 96 atoms, 12 faces) on 16 vCPUs, summing to 22 min.", "r²SCAN relaxation in a fixed cell, 10 runs (spin-polarised, cell with vacuum): from 2.2 min (40 atoms, 18 k-points, 15 steps) to 8.3 min (40 atoms, 36 k-points, 19 steps) on 16 vCPUs (AMD EPYC), summing to 40 min.", "r²SCAN single point, 15 runs (spin-polarised): from 12 s (20 atoms, 105 k-points) to 6.5 min (60 atoms, 78 k-points, cell with vacuum) on 16 vCPUs, summing to 31 min.", "r²SCAN single point with band energies, 4 runs (spin-polarised): from 10 s (20 atoms, 56 k-points, bands at 1 k-point) to 7.8 min (60 atoms, 78 k-points, bands at 21 k-points, cell with vacuum) on 16 vCPUs (AMD EPYC), summing to 14 min.", "r²SCAN single point with band energies (20 atoms, 20 k-points, bands at 1 k-point, spin-polarised): 14 s on 4 vCPUs (AMD EPYC).", "HSE06 single point with band energies (20 atoms, 20 k-points, bands at 3 k-points, spin-polarised): 36 s on 16 vCPUs (AMD EPYC).", "HSE06 single point (40 atoms, 8 k-points, spin-polarised, cell with vacuum): 2.9 min on 16 vCPUs (AMD EPYC).", "Together these used 29 vCPU-hours.", "These runs were for 5 cuts of its faces together."]}}